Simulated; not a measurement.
{"material": "amorphous As₃₆Ga₂₈Se₃₆", "nominal_atomic_percent": {"As": 36.0, "Ga": 28.0, "Se": 36.0}, "how_its_cells_were_made": "A learned potential (a NEP) cooled 6 melts of about 100 atoms (starting temperature 1200 K) at 0.7 K/ps, under 0.3 GPa, and another, PET-MAD, annealed them. VASP, in r²SCAN+rVV10 without spin, then relaxed each glass's atoms and volume at 0 K. The melts were cooled under a load, which was chosen to bring six trial glasses near their measured densities. So fast a quench leaves more disorder than a real glass has, and the composition may really crystallise or unmix.", "cell": "Number 3 of 6. One cell's values scatter about the glass's.", "atoms_in_the_cell": {"As": 36, "Ga": 28, "Se": 36}, "structure": {"method": "A learned potential's quench, last relaxed in r²SCAN+rVV10 by our DFT code.", "cubic_cell_side_angstrom": 13.68, "positions_angstrom": {"As": [[0.11, 11.13, 7.73], [11.85, 3.55, 5.58], [3.31, 10.2, 7.54], [4.51, 1.53, 11.99], [12.49, 6.53, 11.18], [3.88, 13.64, 1.48], [4.45, 1.49, 9.51], [13.4, 0.6, 5.4], [2.17, 0.76, 12.14], [10.58, 8.63, 7.15], [1.54, 0.2, 0.83], [2.6, 0.03, 8.57], [11.2, 8.39, 12.16], [0.63, 1.49, 2.83], [5.03, 1.96, 6.32], [11.67, 10.5, 8.8], [1.3, 9.15, 8.38], [1.26, 6.85, 11.21], [5.0, 2.07, 3.85], [2.71, 1.16, 6.36], [10.86, 6.49, 8.3], [12.41, 10.22, 11.16], [12.49, 4.49, 3.4], [3.19, 10.2, 3.67], [1.24, 3.76, 3.61], [3.68, 0.01, 3.98], [0.66, 2.88, 5.92], [11.11, 1.38, 4.68], [6.72, 11.31, 1.43], [1.34, 11.84, 3.96], [4.24, 11.24, 1.17], [10.26, 11.48, 2.95], [4.32, 4.21, 6.98], [4.63, 11.66, 4.94], [4.02, 8.63, 5.73], [11.91, 2.2, 2.48]], "Ga": [[11.22, 12.98, 9.08], [10.03, 5.04, 6.46], [11.01, 8.23, 4.67], [11.31, 2.06, 11.6], [1.33, 3.02, 12.16], [4.99, 10.17, 9.38], [0.71, 7.46, 6.73], [7.28, 6.94, 4.78], [7.22, 0.98, 3.28], [4.52, 4.02, 12.29], [6.57, 4.49, 7.99], [5.59, 6.55, 1.36], [6.8, 11.4, 3.9], [0.51, 1.14, 9.29], [3.42, 3.69, 9.22], [9.71, 2.76, 1.0], [8.12, 5.92, 13.06], [4.19, 10.85, 12.36], [0.98, 9.23, 10.94], [12.25, 5.34, 13.22], [1.93, 6.6, 13.53], [12.51, 8.63, 0.62], [8.17, 8.9, 7.14], [0.25, 11.82, 1.77], [7.74, 11.89, 10.3], [13.38, 10.64, 5.31], [8.92, 2.54, 9.14], [7.43, 8.78, 12.06]], "Se": [[13.47, 8.28, 4.61], [5.39, 12.32, 10.65], [0.78, 9.97, 0.43], [4.24, 5.53, 10.49], [11.71, 12.74, 1.52], [11.15, 11.52, 5.18], [12.32, 1.0, 7.66], [13.56, 6.5, 1.26], [13.07, 5.73, 7.64], [5.06, 8.76, 11.45], [7.54, 7.93, 0.74], [10.71, 9.09, 2.33], [1.0, 3.52, 9.78], [7.93, 9.31, 4.69], [2.23, 11.25, 11.1], [9.63, 6.17, 4.33], [7.13, 13.62, 1.1], [8.05, 13.14, 4.9], [8.63, 2.93, 3.07], [7.09, 10.73, 8.18], [2.81, 6.64, 5.8], [6.32, 4.47, 0.19], [10.99, 3.5, 9.76], [8.93, 0.0, 9.04], [9.38, 1.4, 12.81], [7.01, 3.5, 10.12], [10.09, 5.17, 0.66], [2.58, 4.22, 0.16], [5.65, 5.78, 3.64], [8.39, 3.27, 6.78], [6.74, 6.93, 7.2], [8.26, 6.84, 10.9], [12.66, 0.07, 10.97], [12.88, 2.99, 13.24], [8.77, 10.77, 12.06], [3.62, 7.82, 1.01]]}}, "density": {"method": "The volume that VASP's r²SCAN+rVV10 gave after the learned potential's quench.", "known_error": "It was about 4% under the measured density in 32 chalcogenide glasses and films.", "g_per_cm3": 4.86}, "thermal_conductivity": {"method": "Calculated by the harmonic theory of Allen and Feldman, in r²SCAN+rVV10 without spin, by our plane-wave PAW DFT code. That relaxed the cell's atoms again at its volume, to 0.003 eV/Å, and found its force constants by perturbation theory, at 420 eV and Γ. They were interpolated to 4×4×4 wavevectors. The long-ranged forces of the Born charges are left out in this cell, where the filled and empty levels at that k-point, which may be a defect's, lie within 0.5 eV, and the levels there are smeared by 0.05 eV. A mode's diffusivity sums its couplings to the others by the heat flux, and we gave that sum's delta function a Gaussian's standard deviation of 0.51 meV, which is four spacings of the lower half of the modes. The modes have Bose–Einstein statistics, and the structure is frozen at every temperature. Anharmonicity, the long free paths of sound waves, any electrons' heat and a film's interfaces are left out.", "known_error": "It usually reads low, and it failed its check on changes. For about 35 chalcogenide glasses and films at room temperature, it gave a median of about 0.75 of the measured value, and 0.6 to 1.15 for eight in ten. Most bulk selenides read about 0.7, as did Ge₂Sb₂Te₅, the best-measured film, while one laboratory's films and two Te-rich glasses mostly read high. It followed the changes among bulk Ge–Ga–Se glasses, but among like tellurides it did worse than assuming none. Other temperatures are unchecked, and many such glasses soften or crystallise below 600 K.", "at_300_k_w_per_m_k": 0.215, "along_x_y_and_z_at_300_k_w_per_m_k": [0.224, 0.214, 0.207], "by_temperature_w_per_m_k": {"100 K": 0.186, "150 K": 0.202, "200 K": 0.209, "250 K": 0.213, "300 K": 0.215, "400 K": 0.217, "500 K": 0.218, "600 K": 0.219}}, "run_times": ["r²SCAN+rVV10 relaxation, perturbation theory and Allen–Feldman sums in our DFT code (100 atoms): 2,975 s on 16 vCPUs (AMD EPYC)."]}